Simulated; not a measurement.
{"formula": "Tl2HgUBr6", "space_group": "P1", "property": "refractive index and optical absorption", "method": {"name": "r²SCAN+U by independent particles, moved to HSE06's gap, without excitons, local fields, phonons or spin–orbit coupling", "program": "dft", "known_error": "We have no test on magnets, and in our tests on 54 other crystals with direct gaps over 1.2 eV, it missed the refractive index measured below the gap by 3% on average."}, "notes": ["Spin–orbit coupling, which is left out, splits a partly filled f shell, and may change the gap and this spectrum markedly.", "The onsets share the error of HSE06's gap. We have no test on such magnets, and in our tests on four magnetic dioxides of actinides HSE06 missed the measured gap by 0.3 eV on average.", "Coordinates of k are in the reciprocal axes of the conventional cell.", "The remaining notes are on the crystal's structure and ground state.", "The ground state's moments on uranium are the spins alone, without the orbital moments that spin–orbit coupling brings. The real moments on uranium, and their order, may be quite different, or they may vanish.", "An order of f orbitals can distort a crystal far more here than it really does.", "In our tests on UO₂, CeO₂ and CeF₃, the gap in r²SCAN+U was about 1 to 3 eV too narrow (against the measured gaps in Chen and Kaltsoyannis, J. Phys. Chem. C 126, 11426, 2022; Lukens et al., Chemical Science, 2023; and Itoh et al., Journal of Luminescence, 2009).", "With spin–orbit coupling a gap in r²SCAN+U is usually too narrow, so it needn't be nearer the real one than the gap without.", "r²SCAN+U can choose the wrong magnetic order, or give one to a crystal that really has none."], "caution": "The crystal's structure or ground state is in some doubt; see the notes after the results.", "values": {"refractive_index_at_long_wavelengths": 1.9, "electronic_permittivity": 3.61, "refractive_index_at_589_nm": 1.97, "refractive_index_at_589_nm_by_polarisation": {"at 11° from a": 1.94, "at 13° from b": 1.97, "nearly perpendicular to the ab plane": 1.99}, "birefringence_at_long_wavelengths": 0.042, "birefringence_at_589_nm": 0.048, "abbe_number": 18, "onset_of_direct_absorption_at_1_per_μm_eV": 3.19, "onset_above_band_gap_eV": 0.42, "onset_of_direct_absorption_at_10_per_μm_eV": 4.81, "direct_absorption_at_589_nm_per_μm": 0, "efficiency_of_an_ideal_solar_cell_0.5_μm_thick_by_direct_absorption_percent": 3.2}, "structure": {"cell": {"a": 7.351, "b": 8.03, "c": 8.698, "alpha": 66.78, "beta": 65.7, "gamma": 68.49}, "sites": [["Tl", "1a", 0, 0, 0], ["Tl", "1a", 0.4204, 0.4198, 0.5898], ["Hg", "1a", 0.1807, 0.1389, 0.5351], ["U", "1a", 0.656, 0.6169, 0.0408], ["Br", "1a", 0.0566, 0.6614, 0.8497], ["Br", "1a", 0.2494, 0.6004, 0.235], ["Br", "1a", 0.5121, 0.9684, 0.831], ["Br", "1a", 0.6292, 0.7846, 0.2803], ["Br", "1a", 0.7005, 0.4232, 0.8174], ["Br", "1a", 0.8025, 0.2726, 0.2654]], "relaxed_in": "r²SCAN+U (U = 1 eV on uranium)", "starting_structure": "a calculated one from the Alexandria database"}, "ground_state": {"method": "r²SCAN+U", "program": "dft", "energy_above_hull_meV_per_atom": 69, "magnetic_order": "ferromagnetic", "kind_of_order_is_decided_in_this_method": false}, "notes_on_the_results": {"notes": ["Every transition is moved up by 1.12 eV, which makes the least direct gap 2.80 eV, as in HSE06. The band gap in HSE06 is 2.77 eV, and without phonons nothing is absorbed between the two.", "The transition across r²SCAN+U's least direct gap, at a point near k = (−0.34, 0.34, 0.32), is forbidden or nearly so: its Kane energy 2|p|²/m is under 0.01 eV. The first transition at that point whose mean Kane energy is 1 eV or more lies 2.38 eV higher.", "Direct absorption that is under 1 per μm, but can still matter in a thick piece, begins at the least direct gap of 2.80 eV.", "Some polarisation reaches 1 per μm at 2.89 eV, and at 3.25 eV all of them do, a spread of 0.36 eV. The first polarisation lies at 37° from c and the last at 58° from c, 88° apart. In between, the strongest absorption falls back to 0.28 per μm, at 3.09 eV.", "Up to 10 eV, the mean ε₂, smoothed by 0.1 eV, has peaks of 0.63 at 3.9 eV, 3.5 at 5.3 eV and 6.1 at 6.6 eV.", "Sunlight (AM1.5G) offers 3.3 mA/cm² above the band gap of 2.77 eV, of which a film 500 nm thick on a mirror, with no reflection at its front, absorbs 1.4. With only the radiative loss of a perfect absorber with that gap, a film's efficiency would be 3.2%.", "In a magnet one shift for all transitions is crude, and those within an ion's own shell, which colour many such crystals, are missing. With Tl and uranium, spin–orbit coupling could lower the edge by anything from almost nothing to about 1.2 eV, and no value from this spectrum is corrected for that. If p, d or f levels of Tl, Hg and uranium form a band edge, spin–orbit coupling mixes them, which can brighten a weak or forbidden transition, though not one that parity forbids, and can shrink the spread between polarisations. r²SCAN+U misplaces the f levels of uranium, so the transitions from or to them are unreliable.", "The remaining notes are on the crystal's structure and ground state.", "The crystal's relaxation moved far from the starting structure.", "The crystal's relaxation began in space group R3 with 10 atoms in the primitive cell, and didn't keep that symmetry.", "The magnetic order is undecided, since the lowest states are too close to rank with confidence. The spins lie 7.4 Å or more apart and hardly couple, so they would be paramagnetic at all but the lowest temperatures.", "The gap depends on the order: in r²SCAN+U and on the same k-points, another state, with opposed spins and no net moment, has a gap that is 0.08 eV wider."]}, "run_times": {"this_property": ["HSE06 single point with band energies, 2 runs (10 atoms, 3×3×3 k-mesh, bands at 8 k-points, spin-polarised): 11 to 25 min each on 16 vCPUs.", "PBEsol+U single point, 2 runs (10 atoms, 8 k-points, spin-polarised): 21 s to 3.4 min each on 4 vCPUs (Intel Xeon).", "PBEsol+U search for the lowest filling of the orbitals (10 atoms, 8 k-points, spin-polarised, light settings): 4.3 min on 4 vCPUs (Intel Xeon).", "r²SCAN+U single point with independent-particle optics, 2 runs (10 atoms, 100 k-points, spin-polarised): 3.4 min (1 k-point for the optics, 35 empty bands) and 7.6 min (82 empty bands, k·p interpolation between the k-points) on 16 vCPUs.", "Together these used 13 vCPU-hours."]}}